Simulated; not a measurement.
{"material": "amorphous Ge₃₃Se₃₇S₃₀", "nominal_atomic_percent": {"Ge": 33.0, "S": 30.0, "Se": 37.0}, "how_its_cells_were_made": "A learned potential (a NEP) cooled 6 melts of about 100 atoms (starting temperature 1200 K) at 0.7 K/ps, under 0.3 GPa, and another, PET-MAD, annealed them. VASP, in r²SCAN+rVV10 without spin, then relaxed each glass's atoms and volume at 0 K. The melts were cooled under a load, which was chosen to bring six trial glasses near their measured densities. So fast a quench leaves more disorder than a real glass has, and the composition may really crystallise or unmix.", "cell": "Number 1 of 6. One cell's values scatter about the glass's.", "atoms_in_the_cell": {"Ge": 33, "S": 30, "Se": 37}, "structure": {"method": "A learned potential's quench, last relaxed in r²SCAN+rVV10 by our DFT code.", "cubic_cell_side_angstrom": 14.199, "positions_angstrom": {"Ge": [[2.83, 1.16, 12.56], [8.38, 0.97, 8.69], [2.05, 13.49, 1.83], [2.74, 4.42, 5.46], [12.81, 4.48, 7.18], [11.43, 2.73, 9.16], [10.27, 13.67, 10.39], [13.74, 0.72, 11.42], [9.41, 10.83, 4.33], [10.17, 6.75, 11.77], [8.94, 7.3, 3.92], [5.97, 4.94, 0.68], [10.74, 1.65, 3.08], [5.02, 2.47, 7.57], [1.35, 10.13, 2.55], [0.94, 9.91, 7.81], [12.73, 12.45, 3.33], [6.98, 8.99, 6.16], [13.22, 11.62, 10.26], [3.86, 6.22, 12.49], [4.46, 10.63, 8.43], [11.05, 5.2, 4.03], [1.16, 12.29, 12.86], [0.27, 5.23, 2.67], [8.66, 7.77, 9.05], [6.29, 10.09, 10.71], [7.65, 2.56, 1.19], [6.86, 7.9, 13.32], [0.9, 7.24, 13.98], [4.14, 3.4, 10.2], [1.7, 7.14, 6.79], [8.32, 13.58, 2.29], [12.7, 5.6, 13.77]], "S": [[5.91, 3.97, 8.94], [9.24, 3.03, 8.73], [7.1, 7.25, 7.57], [7.42, 3.86, 13.57], [2.72, 13.32, 11.63], [8.71, 10.35, 6.42], [12.29, 4.7, 9.48], [5.96, 6.56, 11.77], [1.71, 6.69, 1.8], [6.41, 3.84, 2.57], [10.89, 4.87, 12.77], [11.61, 3.13, 4.51], [3.11, 2.11, 8.68], [4.68, 8.86, 9.78], [0.37, 5.61, 12.56], [4.78, 2.03, 11.81], [9.92, 2.5, 1.16], [8.42, 9.71, 10.1], [2.19, 11.46, 0.42], [6.19, 7.13, 1.1], [0.41, 10.55, 11.63], [2.99, 5.27, 10.63], [6.86, 8.07, 4.11], [4.44, 2.94, 5.47], [12.62, 11.2, 1.48], [1.74, 8.07, 8.82], [13.05, 10.48, 8.36], [8.63, 5.98, 10.39], [7.67, 11.6, 3.1], [8.2, 0.19, 10.84]], "Se": [[9.22, 8.12, 13.46], [6.5, 0.46, 1.22], [9.71, 6.07, 5.8], [10.14, 13.69, 8.04], [6.06, 10.13, 13.07], [5.82, 12.15, 9.63], [11.08, 11.7, 11.35], [9.9, 13.38, 0.47], [3.75, 4.57, 14.17], [4.88, 10.1, 6.16], [10.5, 11.17, 0.85], [6.53, 0.65, 7.24], [0.57, 8.93, 5.67], [3.61, 6.63, 5.45], [12.84, 0.57, 2.76], [1.03, 2.5, 11.57], [12.82, 1.98, 7.46], [13.07, 6.48, 4.08], [0.66, 11.97, 4.16], [1.29, 4.81, 7.39], [13.11, 3.94, 1.22], [13.59, 13.75, 13.45], [10.45, 8.99, 3.31], [11.18, 12.2, 5.09], [3.73, 10.42, 3.02], [3.14, 1.3, 0.63], [4.16, 12.76, 2.95], [13.9, 13.7, 9.41], [2.37, 11.73, 8.19], [1.61, 3.49, 3.62], [2.76, 8.32, 12.99], [12.81, 7.91, 0.18], [10.94, 7.79, 8.38], [8.91, 0.71, 4.18], [11.73, 8.14, 10.6], [11.42, 1.52, 11.34], [9.59, 5.74, 2.23]]}}, "density": {"method": "The volume that VASP's r²SCAN+rVV10 gave after the learned potential's quench.", "known_error": "It was about 4% under the measured density in 32 chalcogenide glasses and films.", "g_per_cm3": 3.64}, "thermal_conductivity": {"method": "Calculated by the harmonic theory of Allen and Feldman, in r²SCAN+rVV10 without spin, by our plane-wave PAW DFT code. That relaxed the cell's atoms again at its volume, to 0.003 eV/Å, and found its force constants by perturbation theory, at 300 eV and Γ. They were interpolated to 4×4×4 wavevectors, with the long-ranged forces of the Born charges. A mode's diffusivity sums its couplings to the others by the heat flux, and we gave that sum's delta function a Gaussian's standard deviation of 0.53 meV, which is four spacings of the lower half of the modes. The modes have Bose–Einstein statistics, and the structure is frozen at every temperature. Anharmonicity, the long free paths of sound waves, any electrons' heat and a film's interfaces are left out.", "known_error": "It usually reads low, and it failed its check on changes. For about 35 chalcogenide glasses and films at room temperature, it gave a median of about 0.75 of the measured value, and 0.6 to 1.15 for eight in ten. Most bulk selenides read about 0.7, as did Ge₂Sb₂Te₅, the best-measured film, while one laboratory's films and two Te-rich glasses mostly read high. It followed the changes among bulk Ge–Ga–Se glasses, but among like tellurides it did worse than assuming none. Other temperatures are unchecked, and many such glasses soften or crystallise below 600 K.", "at_300_k_w_per_m_k": 0.158, "along_x_y_and_z_at_300_k_w_per_m_k": [0.169, 0.16, 0.143], "by_temperature_w_per_m_k": {"100 K": 0.134, "150 K": 0.146, "200 K": 0.152, "250 K": 0.156, "300 K": 0.158, "400 K": 0.16, "500 K": 0.161, "600 K": 0.161}}, "dielectric_response": {"method": "Perturbation theory in r²SCAN+rVV10 by our DFT code, on one shifted k-point, with the ions' part from the harmonic modes at Γ. One soft mode can dominate that part in a cell.", "known_error": "These weren't checked against measurements, and defect levels in a quenched cell's gap can inflate them. In 99 chalcogenide cells the electronic constant was a median 6% above that of a method in VASP, and the static one 9%.", "electronic_dielectric_constant": 5.83, "static_dielectric_constant": 8.44, "mean_born_charges_e": {"Ge": 2.42, "S": -1.42, "Se": -1.01}}, "run_times": ["r²SCAN+rVV10 relaxation, perturbation theory with a field and Allen–Feldman sums in our DFT code (100 atoms): 858 s on 16 vCPUs (AMD EPYC)."]}